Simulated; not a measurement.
{"formula": "NaPdGaO4", "space_group": "Imma", "property": "electric field gradients and quadrupole couplings", "method": {"name": "r²SCAN", "program": "dft", "known_error": "In our tests on 74 crystals, 83 quadrupole couplings of various elements lay typically 10% from the measured ones, and within 25% four times in five, though small ones can be far off."}, "notes": ["The gradients are for atoms at rest. Vzz is the tensor's principal value of largest size. A coupling is the size of eQVzz/h, for the isotope's tabulated quadrupole moment Q (Stone, IAEA, INDC(NDS)-0833, 2021). A site's number counts its element's sites in the structure's order.", "The remaining notes are on the crystal's structure and ground state.", "In our tests on compounds of Rh, Ir, Pd, Pt or Au with oxygen or a halogen, the gap in r²SCAN was typically 30 to 50% narrower than HSE06's, which may itself be too wide."], "caution": "Some of these results are doubtful; see the notes after them.", "structure": {"cell": {"a": 5.98, "b": 6.214, "c": 8.719}, "sites": [["Na", "4e", 0, 0.25, 0.6378], ["Pd", "4a", 0, 0, 0], ["Ga", "4c", 0.25, 0.25, 0.25], ["O", "8h", 0, 0.0402, 0.2305], ["O", "8i", 0.2152, 0.25, 0.0177]], "relaxed_in": "r²SCAN", "starting_structure": "a guess, made by putting other elements into another crystal's structure, and relaxing or resizing it with learned potentials"}, "values": {"sites": {"Na": {"Vzz_1e21_V_per_m2": -0.6, "asymmetry": 0.88, "isotope": "23Na", "quadrupole_coupling_size_MHz": 1.51, "highest_NQR_line_MHz": 0.849}, "Pd": {"Vzz_1e21_V_per_m2": null}, "Ga": {"Vzz_1e21_V_per_m2": -5.58, "asymmetry": 0.97, "isotope": "69Ga", "quadrupole_coupling_size_MHz": 23.1, "highest_NQR_line_MHz": 13.2}, "O1": {"Vzz_1e21_V_per_m2": 10.1, "asymmetry": 0.78, "isotope": "17O", "quadrupole_coupling_size_MHz": 6.26, "highest_NQR_line_MHz": 1.72}, "O2": {"Vzz_1e21_V_per_m2": -11.1, "asymmetry": 0.42, "isotope": "17O", "quadrupole_coupling_size_MHz": 6.89, "highest_NQR_line_MHz": 2.0}}}, "ground_state": {"method": "r²SCAN", "program": "dft", "energy_above_hull_meV_per_atom": 5, "magnetic_order": "none"}, "notes_on_the_results": {"notes": ["In 10²¹ V/m², Vzz comes out as −5.65 (asymmetry 0.12) at Pd. That isn't given as a value, since it's what is left of large parts that cancel, on which our codes have disagreed.", "By Löwdin's projections, Ga's p orbital along the axis of Vzz holds 0.46 electrons, and the two across it 0.42 each on average. These counts move charge from anions to cations, so they compare only between sites with like neighbours, and to about 0.03 electron. In our tests an imbalance of under 0.2 electron followed the gradient poorly.", "Where the asymmetry is near 1, Vzz's sign and axis say little."]}, "run_times": {"this_property": ["r²SCAN single point with electric field gradients (14 atoms, 288 k-points): 8 s on 4 vCPUs (AMD EPYC).", "r²SCAN single point (14 atoms, 288 k-points): 14 s on 4 vCPUs (AMD EPYC).", "Together these used 88 vCPU-seconds."]}}